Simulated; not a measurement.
{"formula": "Na2HgPdF6", "space_group": "P1", "property": "refractive index and optical absorption", "method": {"name": "r²SCAN by independent particles, moved to HSE06's gap, without excitons, local fields, phonons or spin–orbit coupling", "program": "dft", "known_error": "In our tests on 54 crystals with direct gaps over 1.2 eV, it missed the refractive index measured below the gap by 3% on average, while Abbe numbers were about a quarter too high, and absorption near the edge was often only half the measured."}, "notes": ["If p, d or f levels of Hg form a band edge, spin–orbit coupling mixes them, which can brighten a weak or forbidden transition, though not one that parity forbids, and can shrink the spread between polarisations.", "If this gap lies between the filled and the empty d levels of Pd, excitations within that shell can absorb light far below it.", "The onsets share the error of HSE06's gap. We have no test on such crystals, and in our tests on nine compounds of Pd, Pt or Ir without moments, none an oxide, fluoride or chloride, HSE06 missed the measured gap by 0.3 eV on average, either way.", "The remaining notes are on the crystal's structure and ground state.", "In our tests on compounds of Rh, Ir, Pd, Pt or Au with oxygen or a halogen, the gap in r²SCAN was typically 30 to 50% narrower than HSE06's, which may itself be too wide."], "caution": "The crystal's structure or ground state is in some doubt; see the notes after the results.", "structure": {"cell": {"a": 3.889, "b": 6.712, "c": 6.786, "alpha": 58.03, "beta": 74.56, "gamma": 81.89}, "sites": [["Na", "1a", 0, 0, 0], ["Na", "1a", 0.3791, 0.4335, 0.0823], ["Hg", "1a", 0.7613, -0.0234, 0.5673], ["Pd", "1a", 0.2555, 0.4845, 0.5981], ["F", "1a", 0.2235, 0.2506, 0.5075], ["F", "1a", 0.2711, 0.7047, 0.7047], ["F", "1a", 0.5076, 0.2492, 0.8442], ["F", "1a", 0.6199, 0.7973, 0.9426], ["F", "1a", 0.8719, 0.2134, 0.1977], ["F", "1a", 0.9803, 0.7219, 0.3719]], "relaxed_in": "r²SCAN", "starting_structure": "a calculated one from the Alexandria database"}, "values": {"refractive_index_at_long_wavelengths": 1.6, "electronic_permittivity": 2.55, "refractive_index_at_589_nm": 1.62, "refractive_index_at_589_nm_by_polarisation": {"at 24° from a": 1.57, "at 13° from b": 1.63, "at 45° from c": 1.66}, "birefringence_at_long_wavelengths": 0.088, "birefringence_at_589_nm": 0.093, "abbe_number": 34, "onset_of_direct_absorption_at_1_per_μm_eV": 3.7, "onset_above_band_gap_eV": 0.33, "onset_of_direct_absorption_at_10_per_μm_eV": 5.74, "direct_absorption_at_589_nm_per_μm": 0, "efficiency_of_an_ideal_solar_cell_0.5_μm_thick_by_direct_absorption_percent": 0.7}, "ground_state": {"method": "r²SCAN", "program": "dft", "energy_above_hull_meV_per_atom": 47, "magnetic_order": "none"}, "notes_on_the_results": {"notes": ["Every transition is moved up by 1.59 eV, which makes the least direct gap 3.44 eV, as in HSE06. The band gap in HSE06 is 3.37 eV, and without phonons nothing is absorbed between the two.", "The transition across r²SCAN's least direct gap, at Γ, is forbidden or nearly so: its Kane energy 2|p|²/m is under 0.01 eV. No transition at that point up to 3.0 eV higher has a mean Kane energy of 1 eV.", "Some polarisation reaches 1 per μm at 3.54 eV, and at 4.09 eV all of them do, a spread of 0.55 eV. The first polarisation lies at 53° from c and the last at 18° from a, 76° apart.", "Up to 10 eV, the mean ε₂, smoothed by 0.1 eV, has peaks of 0.32 at 4.8 eV, 0.72 at 5.8 eV and 3.1 at 8.0 eV.", "Spin–orbit coupling, which is left out, narrows the band gap by 0.05 eV, but hardly changes the least direct one.", "The remaining notes are on the crystal's structure and ground state.", "The crystal's relaxation moved far from the starting structure."]}, "run_times": {"this_property": ["HSE06 single point with band energies (10 atoms, 96 k-points, bands at 1 k-point): 42 s on 16 vCPUs (Intel Xeon).", "r²SCAN single point with independent-particle optics (10 atoms, 112 k-points, 86 bands, k·p interpolation between the k-points): 82 s on 4 vCPUs (Intel Xeon).", "r²SCAN single point with independent-particle optics (10 atoms, 112 k-points, 1 k-point for the optics, 20 empty bands): 46 s on 4 vCPUs (Intel Xeon).", "Together these used 20 vCPU-minutes."]}}